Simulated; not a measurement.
{"material": "amorphous SiO₂/largely crystalline HfO₂ with an oxide layer of 50% Be and 50% P, at 3.6×10¹⁴ cations/cm²", "family": "thinner and thicker dipole layers between amorphous silica and largely crystalline hafnia", "design": {"dopant": "P", "codopant": "Be", "share": 50, "cations": 4}, "added_cations_1e14_per_cm2": {"Be": 1.81, "P": 1.81}, "method": "Learned potentials made this structure. NEP89 quenched the two films, and PET-MAD relaxed them, and then, with every mass set to 25 u, melted the middle of the stack at 5000 K, held it at 3200 K for 4.5 ps, cooled it to 1400 K in 9 ps and then to 100 K, and relaxed it. r²SCAN at 500 eV (PAW, Γ point, dipole correction) then relaxed it for up to 12 steps, towards 0.12 eV/Å. Atoms tagged 0 stayed where the potentials put them, and those tagged 2 moved as one body. The undoped stacks' and crystalline oxides' values were calculated beforehand in the DFT code, with the same PAW files. A threshold shift is the vacuum step of a blank, which is the same stack with a layer of HfO₂, less this stack's. In trials with P alone, at eight cations a cell, no chain of bonds joined the silica to the hafnia in 3 of 16 cells. The shift of such a cell is that of two separate faces with the oxide between them, and not of a bonded gate stack. The blank's layer has as many cations as this one. What HSE06 adds to the blank is taken from a blank with eight. No cell was tested for whether bonds still join the silica to the hafnia.", "check_against_measurements": "At this dose the method failed its check. With La, Al and Y, mean shifts from the blank were 0.165 V off, where predicting no shift gives 0.166, though the three came out in the measured order. From the stack with no layer, which wasn't the check's zero, they were 0.05 V off. The measured values were interpolated or scaled from other doses, and the other elements and quantities are unchecked at this one. No measured shift was compared for Be. No measured shift was compared for P.", "limits": "There is no silicon channel, gate metal or fixed charge, and the layer was put at the interface by hand. The potentials have no explicit long-range electrostatics. PET-MAD's energies favour large dipoles more than r²SCAN's do, so it probably exaggerates differences between layers. The slab's free faces can set its gap. The melt's height is fixed by an assumed volume for each oxide, which the added thickness mostly repeats.", "note": "This is one small glass. Its step scatters from glass to glass by 0.6 to 1.2 V, depending on the layer, so only the mean of many is a prediction. A state's shares are as the DFT code divides it among the atoms, and another division would give other shares.", "zero_of_the_shifts": "The blank only adds HfO₂ to HfO₂, which should shift nothing, yet its vacuum step lies 0.21 ± 0.05 V from that of the stack with no layer, for an unknown cause. So the zero of these shifts is unsure by about that much, and those from the blank were mostly more negative than the measured ones. This layer's mean shift is negative from the blank and positive from the stack with no layer, so the calculation doesn't show which way it moves a threshold.", "threshold_shift_of_all_cells_V": {"mean": -0.17, "standard_error": 0.089, "cells": 127, "mean_from_the_stack_with_no_layer": 0.041}, "r2SCAN": {"vacuum_step_hafnia_less_silica_eV": -2.718, "slab_gap_eV": 1.58, "highest_filled_state_shares": {"O": 0.95, "Si": 0.05, "Hf": 0.0, "P": 0.0, "Be": 0.0}, "lowest_empty_state_shares": {"O": 0.4, "Si": 0.0, "Hf": 0.6, "P": 0.0, "Be": 0.0}, "threshold_shift_V": 1.47, "largest_force_left_eV_per_angstrom": 1.028, "dopants": {"Be": {"effective_coordination_number": 3.29, "oxygen_bond_angstrom": 1.583, "share_of_its_oxygens_on_Si": 0.43, "share_of_its_oxygens_on_Hf": 0.86}, "P": {"effective_coordination_number": 3.89, "oxygen_bond_angstrom": 1.541, "share_of_its_oxygens_on_Si": 0.38, "share_of_its_oxygens_on_Hf": 0.38}}, "Si_O_Si_bridges": 44, "oxygens_on_one_Si": 8, "O_O_bonds": 0}, "structure_from_the_learned_potentials": {"cell_angstrom": [10.5, 10.5, 28.0], "elements": "O O O O O O O O O O Si O O Si O Si O Si Si Si O O Si O Si Si O O O O O O O O O Si Si Si Si O O O O Si Si Si Si O O O O O O Si O Si Si Si O Si Si O O O Si O O O O O O O Hf O O Hf O O O Hf Hf O Hf O Hf Hf Hf Hf O Hf O O Hf O O O Hf Hf Hf O O O O O O O O O O O O Hf Hf O Hf Hf O O O Hf O O Hf O O O O O Hf O O O O O O Hf O O Hf O O O O Hf O O O P O Be P Be O O O", "tags": "00000010100110011001011100111000000101111111001101010010101110101011111111121122221111221121212211222221111222121122121111112121212212212211222211111111111", "positions_angstrom": [[5.554, 1.892, 6.374], [6.562, 4.452, 5.866], [10.26, 9.547, 7.812], [0.335, 1.472, 8.93], [4.855, 10.169, 7.739], [3.696, 0.195, 5.398], [9.218, 3.741, 11.786], [0.95, 10.071, 5.485], [1.786, 0.421, 13.236], [6.982, 8.707, 7.84], [5.445, 3.518, 6.669], [3.746, 7.414, 14.098], [3.817, 10.387, 11.773], [2.313, 3.588, 6.302], [0.058, 5.784, 8.077], [3.379, 7.701, 9.734], [1.537, 3.894, 15.412], [0.138, 5.9, 6.463], [1.889, 1.726, 8.534], [4.671, 7.438, 12.692], [4.656, 7.613, 8.644], [2.11, 6.792, 9.34], [3.266, 8.751, 15.036], [7.816, 3.556, 9.717], [2.177, 0.62, 5.858], [10.296, 10.442, 9.14], [6.636, 3.855, 12.099], [2.936, 9.237, 9.593], [7.561, 1.534, 11.489], [8.821, 9.131, 5.781], [3.919, 3.954, 6.211], [5.776, 3.847, 8.258], [0.394, 7.495, 6.113], [2.238, 0.575, 7.467], [6.264, 9.827, 5.598], [3.4, 0.535, 13.161], [7.304, 8.705, 6.226], [3.815, 10.464, 10.18], [0.82, 5.819, 9.555], [0.438, 5.303, 12.785], [8.762, 0.034, 9.767], [6.436, 5.701, 10.292], [3.847, 7.404, 11.299], [1.577, 4.299, 12.119], [7.601, 5.665, 6.309], [6.919, 4.729, 9.062], [8.558, 0.265, 11.35], [5.76, 8.62, 12.79], [7.612, 5.646, 7.931], [2.954, 4.545, 13.04], [9.173, 5.46, 5.862], [9.915, 0.75, 12.062], [2.057, 3.175, 7.85], [10.387, 9.056, 6.269], [0.604, 9.68, 10.287], [5.102, 0.3, 6.255], [6.688, 5.466, 11.894], [5.566, 8.991, 8.604], [1.559, 4.623, 10.503], [0.582, 1.399, 12.904], [7.818, 3.083, 11.271], [7.103, 7.134, 5.772], [5.506, 6.056, 12.799], [1.957, 2.213, 5.436], [9.569, 5.347, 11.871], [1.336, 4.87, 5.952], [5.396, 9.843, 9.998], [8.164, 6.031, 12.339], [1.2, 2.751, 12.303], [10.016, 6.117, 10.504], [3.072, 1.36, 9.674], [6.674, 0.155, 14.053], [4.748, 2.731, 16.883], [10.394, 1.703, 14.369], [9.983, 7.303, 16.913], [1.303, 7.297, 21.069], [6.366, 8.894, 17.242], [8.326, 7.085, 19.001], [8.302, 5.931, 22.545], [10.053, 4.632, 22.174], [4.805, 2.047, 21.072], [4.805, 5.928, 22.542], [9.9, 5.691, 18.436], [8.398, 1.717, 18.888], [1.286, 3.145, 17.242], [8.125, 8.305, 16.397], [6.551, 9.88, 22.171], [6.556, 4.635, 22.172], [8.22, 4.591, 18.857], [6.615, 0.066, 18.448], [6.551, 8.408, 20.78], [1.223, 4.602, 18.675], [1.302, 2.046, 21.074], [1.361, 7.119, 18.899], [1.302, 8.737, 22.594], [8.301, 0.678, 22.549], [2.95, 5.103, 15.135], [10.127, 0.356, 18.566], [10.051, 9.882, 22.172], [3.054, 3.157, 20.788], [10.053, 3.158, 20.786], [8.3, 8.737, 22.592], [4.806, 3.488, 22.599], [3.886, 10.06, 14.376], [1.311, 9.775, 18.158], [4.777, 6.896, 18.66], [4.472, 3.818, 15.031], [4.799, 0.678, 22.544], [10.053, 8.407, 20.782], [3.053, 8.409, 20.782], [9.306, 10.159, 15.545], [8.302, 7.296, 21.067], [2.904, 5.786, 18.508], [9.856, 3.998, 17.15], [4.802, 7.296, 21.068], [3.054, 4.632, 22.174], [1.304, 1.772, 18.956], [1.304, 5.927, 22.543], [7.627, 8.332, 14.432], [6.718, 5.943, 18.38], [7.376, 6.493, 16.629], [2.976, 1.646, 16.84], [1.291, 8.108, 16.973], [2.405, 6.43, 16.604], [8.304, 3.489, 22.599], [10.481, 1.421, 16.809], [10.05, 5.879, 20.587], [6.378, 1.492, 17.116], [8.303, 2.045, 21.074], [4.563, 1.934, 18.908], [1.302, 3.486, 22.602], [3.045, 0.63, 20.588], [6.185, 4.101, 17.467], [3.053, 5.881, 20.588], [10.048, 0.63, 20.589], [3.088, 0.511, 18.502], [4.802, 8.736, 22.595], [6.55, 0.63, 20.588], [7.988, 3.087, 17.466], [3.664, 8.679, 16.628], [1.3, 0.677, 22.546], [6.554, 5.88, 20.585], [6.556, 3.159, 20.785], [3.051, 9.883, 22.173], [3.994, 1.98, 13.256], [4.686, 9.771, 18.717], [8.55, 9.745, 18.099], [9.562, 1.139, 15.52], [1.654, 8.679, 15.12], [4.053, 3.382, 13.556], [7.003, 9.366, 13.444], [4.857, 8.54, 17.68], [7.957, 9.479, 12.174], [3.362, 4.206, 17.345], [8.4, 2.095, 15.698]]}, "structure_after_r2SCAN": {"cell_angstrom": [10.5, 10.5, 28.0], "elements": "O O O O O O O O O O Si O O Si O Si O Si Si Si O O Si O Si Si O O O O O O O O O Si Si Si Si O O O O Si Si Si Si O O O O O O Si O Si Si Si O Si Si O O O Si O O O O O O O Hf O O Hf O O O Hf Hf O Hf O Hf Hf Hf Hf O Hf O O Hf O O O Hf Hf Hf O O O O O O O O O O O O Hf Hf O Hf Hf O O O Hf O O Hf O O O O O Hf O O O O O O Hf O O Hf O O O O Hf O O O P O Be P Be O O O", "tags": "00000010100110011001011100111000000101111111001101010010101110101011111111121122221111221121212211222221111222121122121111112121212212212211222211111111111", "positions_angstrom": [[5.554, 1.892, 6.374], [6.562, 4.452, 5.866], [10.26, 9.547, 7.812], [0.335, 1.472, 8.93], [4.855, 10.169, 7.739], [3.696, 0.195, 5.398], [9.316, 3.861, 11.727], [0.95, 10.071, 5.485], [1.978, 0.578, 13.055], [6.982, 8.707, 7.84], [5.445, 3.518, 6.669], [3.647, 7.481, 13.945], [4.227, 11.07, 11.768], [2.313, 3.588, 6.302], [0.058, 5.784, 8.077], [3.388, 7.778, 9.753], [1.273, 4.146, 15.119], [0.138, 5.9, 6.463], [1.889, 1.726, 8.534], [4.707, 7.451, 12.62], [4.656, 7.613, 8.644], [2.077, 6.949, 9.312], [3.082, 8.85, 14.787], [7.853, 3.594, 9.71], [2.177, 0.62, 5.858], [10.296, 10.442, 9.14], [6.762, 3.888, 12.13], [2.985, 9.334, 9.901], [7.732, 1.563, 11.452], [8.821, 9.131, 5.781], [3.919, 3.954, 6.211], [5.776, 3.847, 8.258], [0.394, 7.495, 6.113], [2.238, 0.575, 7.467], [6.264, 9.827, 5.598], [3.587, 0.793, 13.22], [7.304, 8.705, 6.226], [3.944, 10.613, 10.226], [0.813, 5.95, 9.498], [0.576, 5.375, 12.683], [8.694, 0.257, 9.549], [6.456, 5.704, 10.302], [3.856, 7.325, 11.267], [1.579, 4.289, 11.861], [7.601, 5.665, 6.309], [6.919, 4.729, 9.062], [8.733, 0.253, 11.163], [5.727, 8.682, 12.635], [7.612, 5.646, 7.931], [2.958, 4.562, 12.7], [9.173, 5.46, 5.862], [9.892, 0.792, 12.179], [2.057, 3.175, 7.85], [10.387, 9.056, 6.269], [0.236, 9.69, 10.443], [5.102, 0.3, 6.255], [6.759, 5.492, 11.895], [5.566, 8.991, 8.604], [1.52, 4.671, 10.298], [0.665, 1.43, 12.805], [7.925, 3.105, 11.258], [7.103, 7.134, 5.772], [5.578, 6.105, 12.801], [1.957, 2.213, 5.436], [9.62, 5.462, 11.832], [1.336, 4.87, 5.952], [5.447, 9.858, 9.99], [8.22, 6.108, 12.347], [1.205, 2.766, 12.092], [10.067, 6.279, 10.508], [3.111, 1.42, 9.632], [6.578, 0.33, 13.713], [4.355, 3.069, 16.466], [10.561, 1.756, 14.32], [9.584, 7.656, 16.578], [0.893, 7.693, 20.68], [5.88, 9.308, 16.898], [7.881, 7.447, 18.582], [7.893, 6.327, 22.156], [9.643, 5.028, 21.785], [4.395, 2.444, 20.684], [4.395, 6.324, 22.153], [9.518, 6.074, 18.042], [8.003, 2.154, 18.486], [0.956, 3.566, 16.979], [7.692, 8.621, 16.28], [6.141, 10.276, 21.782], [6.146, 5.031, 21.783], [7.854, 4.924, 18.442], [6.041, 0.526, 18.065], [6.142, 8.804, 20.391], [0.811, 5.026, 18.387], [0.892, 2.442, 20.685], [0.988, 7.55, 18.494], [0.892, 9.133, 22.206], [7.891, 1.075, 22.16], [2.425, 5.513, 14.619], [9.615, 0.689, 18.166], [9.641, 10.278, 21.784], [2.644, 3.553, 20.399], [9.643, 3.554, 20.397], [7.89, 9.133, 22.203], [4.396, 3.884, 22.21], [3.922, 10.087, 14.263], [0.869, 10.168, 17.714], [4.396, 7.257, 18.337], [4.09, 4.476, 14.886], [4.39, 1.074, 22.155], [9.643, 8.804, 20.393], [2.643, 8.805, 20.393], [9.164, 10.535, 15.682], [7.892, 7.692, 20.678], [2.517, 6.171, 18.111], [9.512, 4.496, 16.712], [4.392, 7.692, 20.679], [2.644, 5.028, 21.786], [0.956, 2.156, 18.631], [0.894, 6.323, 22.154], [7.6, 8.607, 14.276], [6.285, 6.194, 18.019], [6.844, 6.858, 16.292], [2.588, 1.988, 16.516], [0.884, 8.469, 16.546], [1.861, 6.627, 16.204], [7.894, 3.885, 22.21], [10.053, 2.0, 16.657], [9.64, 6.275, 20.198], [6.044, 1.874, 16.602], [7.893, 2.441, 20.685], [4.315, 2.158, 18.508], [0.892, 3.882, 22.213], [2.636, 1.026, 20.199], [5.848, 4.397, 17.076], [2.643, 6.277, 20.199], [9.639, 1.026, 20.2], [2.614, 0.847, 18.138], [4.393, 9.132, 22.206], [6.14, 1.026, 20.199], [7.679, 3.452, 16.976], [3.227, 8.785, 16.423], [0.89, 1.073, 22.158], [6.145, 6.276, 20.196], [6.146, 3.555, 20.396], [2.642, 10.279, 21.784], [4.049, 2.194, 13.903], [4.202, 10.084, 18.409], [7.985, 10.113, 17.989], [9.389, 1.498, 15.288], [1.466, 8.842, 14.68], [3.907, 3.653, 13.558], [6.974, 9.524, 13.184], [4.447, 8.83, 17.435], [7.952, 9.509, 11.954], [3.032, 4.441, 17.316], [8.21, 2.437, 15.14]]}, "run_times": ["melt and quench of 2 cells with the learned potential PET-MAD, 64 runs (155 atoms): 3,953 to 5,178 s each on 4 vCPUs (AMD EPYC).", "r²SCAN relaxation, 128 runs (155 atoms): 99 to 904 s each on 16 vCPUs (AMD EPYC, Intel Xeon).", "HSE06 single point, 3 runs (155 atoms): 358 to 512 s each on 16 vCPUs (AMD EPYC)."]}